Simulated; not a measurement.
{"film": "Mo", "face": "Mo(321)", "precursor": "Mo(CO)6", "co_reactants": ["O2"], "about": "A calculated cycle of thermal atomic layer deposition (ALD), in growth on one face of the film itself, so it says nothing of nucleation on another material. Its values are calculated, and use a measurement only where they say so. The precursor and the process may never have been tried, and volatility wasn't calculated. * marks an adsorbed species, (g) a gas and (s) a solid. Formulas show which atoms are joined, and no multiple bonds.", "caveat": "In rev-vdW-DF2's tests of this slab with Cl, CO and an adatom, a finer k-mesh than the energies' moved an energy of adsorption by up to 0.02 eV (0.9%), a wider cell (where the site was the same) by 0.010 eV (0.5%), and more held layers by 0.007 eV (0.4%), where the percentages are of those energies' mean size.", "series": ["Thermal ALD on Mo(321) with O2, in which the metal's precursor changes", "Thermal ALD on Mo(321) from Mo(CO)6, in which the co-reactant changes", "Thermal ALD from Mo(CO)6 and O2, in which the film or its face changes"], "conditions": "Mo(CO)6 at 10 Pa for 2 s, then O2 at 100 Pa for 10 s, each followed by 5 s in vacuum.", "method": {"slab": "The slab was cut from the crystal at rev-vdW-DF2's lattice (a = 3.149 Å), and is 8.2 Å thick, with its lowest 45% of atoms held. It has narrow (110) terraces, between close-packed steps.", "dft": "Plane-wave PAW DFT in our DFT code. Each adsorbed fragment and each step was calculated alone on a slab about 11 to 14 Å wide. Learned potentials proposed poses and paths, and rev-vdW-DF2 gave the structures and the adsorbates' harmonic vibrations. r²SCAN+rVV10, optB88-vdW and RPBE are single points on those. optB88-vdW is close kin to rev-vdW-DF2, so their agreement shows little. RPBE has no dispersion, and can leave a molecule unbound on those structures, which acts as a false barrier to its landing, so its kinetics means little for bulky precursors.", "network": "The steps were listed by rule: the loss of each ligand, the scissions of small fragments, chosen transfers of H and of ligands, and the ways to volatile products. A step outside that list may be faster. A metal complex or silane that any of our cycles doses is taken only in the pose in which it lands, even where a step makes it on the face. Some have a form that is lower by 0.2 to about 2 eV, so such a step can be far too slow. No step here joins C* to C2*, which can matter. ", "rates": "Harmonic transition-state theory, on the adsorbates' own modes less a saddle's lowest, with those under 50 cm⁻¹ raised to that, and ideal gases with their full entropy. There's no tunnelling, and equivalent paths count once. Diffusion and a molecule's landing in its adsorbed state are assumed to have no barrier. An atom joins or leaves a solid, with no barrier, as a bare adatom. On a flat face a lone one usually lies well above the solid, so the last ligand may leave more easily at a real step or island. A metal atom can also do so with one of the face's O, as at a kink, and in a further run with one halogen. Either can give etching, which may or may not be real. Where DFT's layers of a compound film's own elements, or of Al or Zn, gather into islands, atoms also pass straight between those and the solids, which can speed etching as well as growth, though a step's values are a lone adatom's. Other atoms first have to leave theirs.", "simulation": "Our own mean-field rate equations, with 15 sites a nm² and nothing fitted to measurements, ran from the clean face for up to 100 cycles. Residues can go on building up for thousands, so even a growth that isn't marked as still changing may later fall, or stop. By-products never return, one with a metal, Si or B but no C or H leaves no faster than its vapour pressure in that functional allows (where it isn't also a reactant, and the calculated solids and 100 Pa of O2 can make it up; RPBE's is often many powers of ten above the others', and can give false etching), and the face keeps its structure. In a cycle, residues stay on top and block the face, and a solid that their chemical potentials favour is only noted. The precursor was also run by itself, on the steps that all its cycles on this face share, and once more with its metal's carbides, nitrides, oxides and phosphides free to grow and one atomic layer of the film within reach. Any carbon of its own can also become graphite, with no barrier, in a third such run, and in no other. In those three its own O, and its N except on a nitride, are crowded as its other fragments are. No other solid has a surface of its own, so the model can miss the growth of an oxide that ends a real window. The cycles ended sooner only where they repeated exactly, or were very slow to integrate. Any others are marked as still changing if their deposit varied by over 5% plus 0.005 atoms a nm² in the last 30, unless they swing. A swing's mean can depend on the time steps. Bare foreign adatoms that are under 1e-20 a site name no solid, unless the face also holds islands of them, or bare carbon chains.", "crowding": "A fragment's binding weakens as in DFT's layers of it, or of one with the same two or more atoms other than H, and steeply beyond the densest, which a small cell can make too sharp for a large ligand. Any other, and NH3, is raised by the layer's spreading pressure times its van der Waals footprint, and if it's volatile by at most its binding. Any attraction in DFT's layers is left out, unless single atoms gather into islands. A gas with a calculated vapour pressure counts as volatile above 1e-4 Pa, a sharp switch that can itself start or stop the growth. Only this cycle's own layers lend their curves, so another cycle on this face may crowd the same fragment differently. A molecule that may lie on top of the layer takes almost no room, so one that evaporates slowly can pile up past a layer. A metal complex's saddle is raised as its reactants are, and any other by the mean of its two sides. There are no hydrogen bonds between unlike species, so NH3 and H2O are hindered too much. In 5678 of our rev-vdW-DF2 calculations of a fragment or a saddle in a layer of another, made after this rule was chosen, the mean rise was 0.52 eV, and 0.80 eV by this rule, whose mean error was 0.50 eV (77% of the rises' mean size). 40% of those layers were of O, CO, Cl or F, and 75% on pure metals. A full layer can jam, since a step's products need their whole size in it, which can give a false lack of growth. Growth can be very sensitive to those sizes: making one residue 7% smaller cut one cycle's a hundredfold, and giving fragments that differ only in H their own sizes, in place of one, moved some onsets by over 200 K, in several functionals alike. The model also assumes that H crowds only H, that bare metal atoms crowd only each other, that a co-reactant's own O, N, halogen, Si, B, Al or Zn species crowd only each other (but for O beside a halide or oxide precursor), and that all the rest crowd each other. In DFT's layers those groups do crowd each other. The assumption stands in for a real layer's defects and for reactions on top of it, so the groups' amounts can add up to more than a real face holds. One further run has a single group."}, "checks_against_measurements": ["This model missed our pass mark against published processes (70% of each outcome right, and temperatures within 50 K, better than guessing their median and 75% in order). So did an earlier version, whose cases guided its changes. It ran at its own doses, on flat faces, and is fitted to no case, but wasn't built blind to any. Growth counted, self-limited or not, at any temperature that the paper tried, unless one foreign solid stayed favoured. The figures are rev-vdW-DF2's. Its new cases are too few for a pass. Of 6 processes that grew the metal, it grew it in 3, but all of those are just old cases with one more dose. In 6 that grew an oxide or a nitride, it grew no metal, but nothing else either. For 7 precursors, its temperatures of decomposition were a mean 219 K from the published ones (42% of the absolute temperature; +162 K with its sign), or 120 K (23%; +40 K) if their carbon can become graphite, against 85 K for guessing their median. Many of the published ones are only upper bounds, and one is disputed. On the old cases, which are no test of the changes, it grew the metal in 19 of the 24 that did (RPBE in 4, and rev-vdW-DF2 in 2 if every adsorbate crowds every other), and wrongly in 3 of the 11 that didn't. It was off by 78 K (16%; +58 K) in 18 lowest reported temperatures of growth, against 47 K for guessing, and by 267 K (50%; +255 K) in 8 of decomposition, or 126 K (24%; +37 K) with graphite, against 86 K. Temperatures outside 50 to 650 °C count as those ends, and without graphite 9 of the 15 precursors didn't decompose below 650 °C. Most of the processes that grew the metal burn the ligands of Ru, Rh or Ir, and none confirms the model's growth from a chloride, or of a silicide or an aluminide.", "The model also missed our pass mark on published processes for Co, Cu, Ni, Pt, W and four nitrides, with no silicide or aluminide among them. They were listed beforehand, but the model was then changed after runs on closely related cycles, and a few weren't calculated. In rev-vdW-DF2 it grew the metal in 13 of 15 that did (7 if every adsorbate crowds every other, and 4 in RPBE), though two of those were only a Cu precursor's own decomposition. The count stayed at 13 until more of nitrogen's steps were added, which made it 14, but that came after these results had been seen, so the gain is no test. It grew the metal in just 2 of 12 more that had been set aside as poorer tests. It grew a conducting nitride in 2 of 10 that did, and only from 450 °C. Of 28 that gave an oxide, another nitride or nothing, it wrongly grew the conductor in 11 (4 with that crowding), and nothing in 14. With O₂ or O₃ as the only co-reactant, all 12 processes of Co, Cu, Ni and W really gave oxides, but it gave the metal in 7. It was off by a mean 122 K (23% of the absolute temperature; +89 K with its sign) in 11 lowest reported temperatures of growth, most of all on the nitrides, against 79 K for guessing their median. In 11 temperatures of decomposition, many only bounds and none on Cu or Ni, it was off by 264 K (51%; +264 K), or 135 K (26%; +84 K) with graphite, against 66 K. Those figures count as 650 °C the 2 that didn't grow below that, and the 7 that didn't decompose (1 with graphite).", "Against the tabulated enthalpies of 26 whole reactions of 12 precursors (halides, carbonyls and RuO₄), for each molecule of precursor, the mean absolute error was 1.57 eV (47% of the mean size) in rev-vdW-DF2, 1.59 (47%) in r²SCAN+rVV10, 1.94 (57%) in optB88-vdW and 1.76 (52%) in RPBE. Every one was too far uphill in every method, so the methods' spread doesn't show this error. VASP repeated three of them in all but RPBE, and was a further 0.05 to 0.36 eV uphill (2% to 13% of the error). In rev-vdW-DF2, 93 differences between them of over 0.3 eV (5.1 on average) were 15% off, and 95% had the right sign. So rev-vdW-DF2 missed our pass mark (0.5 eV and 15%). For 3 that burn two precursors' ligands, the mean absolute error was 5.53 eV (8.9% of the mean size) in rev-vdW-DF2, 4.46 (7.1%) in r²SCAN+rVV10, 5.67 (9.1%) in optB88-vdW and 4.88 (7.8%) in RPBE. So rev-vdW-DF2 missed our pass mark (the same).", "Against 15 barriers of small molecules on Ru, Rh, Ir and NiAl, derived from measurements (three are those of functionals that match molecular beams, one of them RPBE), the mean absolute error was 0.41 eV (46% of the mean size) in rev-vdW-DF2, 0.50 (55%) in r²SCAN+rVV10, 0.35 (39%) in optB88-vdW and 0.16 (18%) in RPBE. On average rev-vdW-DF2 put the 7 from the gas 0.56 eV (77%) too low, the 5 splittings on the surface 0.29 eV (31%) too low and the 3 recombinations 0.28 eV (22%) too high. In rev-vdW-DF2, 29 differences between them of over 0.2 eV (0.87 on average) were 58% off, and 86% had the right sign. So rev-vdW-DF2 missed our pass mark (0.2 eV and 25%, with differences under 50% off and 85% right in sign). RPBE met it. Trends between faces are barely tested. No measured case had a halogen, a precursor or a large ligand, or was on Mo or a silicide.", "Against 9 binding energies of H, O and small molecules on Ru, Rh and Ir, derived from measurements, the mean absolute error was 0.33 eV (29% of the mean size) in rev-vdW-DF2, 0.49 (43%) in r²SCAN+rVV10, 0.33 (29%) in optB88-vdW and 0.29 (25%) in RPBE. In rev-vdW-DF2, all of them were too strong. RPBE's error is mostly that of NH₃ and two alkanes, which it binds too weakly or not at all. In rev-vdW-DF2, 7 differences between them of over 0.2 eV (0.61 on average) were 25% off, and 100% had the right sign. So rev-vdW-DF2 missed our pass mark (0.2 eV and 25%, with differences under 50% off and 85% right in sign). Trends between faces are barely tested. No measured case had a halogen, a precursor or a large ligand, or was on Mo or a compound."], "this_network": {"fragments": 17, "steps": {"with a saddle": 15, "with no saddle on their lowest proposed path": 1}, "layers": 4}, "how_steps_are_given": "Each functional's list is the reaction energy and the barrier (electronic, in eV), and log10 of the rate constant per second at 200, 300 and 400 °C. All are for the bare face, and count from reactants that lie apart, so crowding changes them. A rate is the constant times each reactant's coverage, and a landing's is for one site at its dose's pressure. The bonds and the prefactor are rev-vdW-DF2's, and the prefactor goes with the electronic barrier at 300 °C. The lists of fastest steps rank only scissions, chosen transfers and desorption, and not additions or most other reverse steps, which may be faster.", "cycle": {"simulation": "rev-vdW-DF2's at 100 °C", "outcome": "self-limited growth, with solid MoO2 favoured", "its last cycle's balance for each Mo atom, to two figures, without traces but with side reactions, which an endless supply of gas can make huge": "Mo(CO)6(g) + 2 O2(g) → Mo(s) + 4 CO2(g) + 2 CO(g)", "route": "One closed route along that cycle's net flows, for one unit of Mo. Others run beside it, so its net reaction needn't be the balance.", "net": {"reaction": "Mo(CO)6(g) + 3 O2(g) → Mo(s) + 6 CO2(g)", "electronic energy, and free energy at 200, 300 and 400 °C with each gas at 1 bar, in eV": {"rev-vdW-DF2": [-14.09, -14.76, -14.92, -15.09], "r²SCAN+rVV10": [-14.12, -14.79, -14.96, -15.12], "optB88-vdW": [-13.81, -14.48, -14.65, -14.81], "RPBE": [-13.82, -14.49, -14.65, -14.82]}, "agreement": "The functionals agree on the sign at 300 °C, where they differ by up to 0.31 eV, or 2% of its mean size.", "by_other_methods": {"about": "Enthalpy at 298 K, partly from measurement. The gases and the solid's free atoms are in each method, in Gaussians, with rev-vdW-DF2's vibrations. The atoms condense by their elements' measured enthalpies of sublimation (CRC Handbook, 2000), and a compound forms from its elements in rev-vdW-DF2. It has no spin–orbit coupling, whose lowering of a heavy atom would put deposition further downhill. No rate or simulation uses it. Against the tabulated enthalpies of 12 reductions of gaseous halides and oxides by H₂, the mean absolute error was 0.46 eV (20% of the mean size) in ωB97M-V, 0.55 (23%) in ωB97M(2) and 0.35 (15%) in CCSD(T). So ωB97M-V missed our pass mark (0.5 eV and 15%). On the 26 reactions by which the slabs' methods were checked, the mean absolute error was 0.72 eV (21% of the mean size) in ωB97M-V, 0.85 (25%) in ωB97M(2) and 0.32 (9.4%) in CCSD(T). On the 3 that burn ligands, the mean absolute error was 1.68 eV (2.7% of the mean size) in ωB97M-V, 1.68 (2.7%) in ωB97M(2) and 0.32 (2.1%) in CCSD(T) (on the 1 that gave a value). No scored case had Rh or Ir.", "enthalpy_at_25_°C_eV": {"CCSD(T)": -14.7, "ωB97M-V": -15.16, "ωB97M(2)": -14.39}}}, "doses": [{"dose": "Mo(CO)6", "sum": "Mo(CO)6(g) + 6 O* → Mo(s) + 6 CO2(g)", "steps": [{"step": "Mo(CO)6(g) → Mo(CO)6*", "rev-vdW-DF2": [-5.35, 0.0, 3.7, 3.7, 3.6], "r²SCAN+rVV10": [-5.97, 0.0, 3.7, 3.7, 3.6], "optB88-vdW": [-4.94, 0.0, 3.7, 3.7, 3.6], "RPBE": [-2.4, 0.0, 3.7, 3.7, 3.6]}, {"step": "Mo(CO)6* → Mo(CO)5* + CO*", "rev-vdW-DF2": [-1.11, 0.02, 12.4, 12.5, 12.5], "r²SCAN+rVV10": [-1.24, 0.0, 12.7, 12.7, 12.7], "optB88-vdW": [-0.99, 0.02, 12.4, 12.4, 12.5], "RPBE": [-0.91, 0.01, 12.5, 12.5, 12.5], "bonds_at_the_saddle": "Mo–C 2.39 Å", "log10_prefactor": 12.6}, {"step": "Mo(CO)5* → Mo(CO)4* + CO*", "rev-vdW-DF2": [-1.05, 0.18, 10.7, 11.1, 11.4], "r²SCAN+rVV10": [-1.3, 0.07, 11.9, 12.1, 12.2], "optB88-vdW": [-1.03, 0.1, 11.6, 11.9, 12.0], "RPBE": [-1.04, 0.0, 13.0, 13.1, 13.1], "bonds_at_the_saddle": "Mo–C 2.71 Å", "log10_prefactor": 12.7}, {"step": "Mo(CO)4* → Mo(CO)3* + CO*", "rev-vdW-DF2": [-0.54, 0.51, 6.9, 7.8, 8.5], "r²SCAN+rVV10": [0.49, 7.1, 8.0, 8.6], "optB88-vdW": [-0.45, 0.56, 6.4, 7.4, 8.1], "RPBE": [-0.28, 0.71, 4.8, 6.1, 7.0], "bonds_at_the_saddle": "Mo–C 2.82 Å", "log10_prefactor": 12.3}, {"step": "Mo(CO)3* → Mo(CO)2* + CO*", "rev-vdW-DF2": [-0.2, 0.42, 8.6, 9.4, 9.9], "r²SCAN+rVV10": [-0.15, 0.44, 8.3, 9.2, 9.8], "optB88-vdW": [-0.19, 0.4, 8.8, 9.5, 10.1], "RPBE": [-0.29, 0.35, 9.3, 10.0, 10.4], "bonds_at_the_saddle": "Mo–C 3.01 Å", "log10_prefactor": 13.0}, {"step": "Mo(CO)2* → Mo(CO)* + CO*", "rev-vdW-DF2": [0.27, 5.7, 6.9, 7.8], "r²SCAN+rVV10": [0.29, 0.67, 5.5, 6.8, 7.6], "optB88-vdW": [0.29, 0.62, 6.0, 7.2, 8.0], "RPBE": [0.34, 0.6, 6.2, 7.3, 8.1], "bonds_at_the_saddle": "Mo–C 2.92 Å", "log10_prefactor": 12.6}, {"step": "Mo(CO)* → Mo* + CO*", "rev-vdW-DF2": [0.22, 0.49, 8.0, 9.0, 9.7], "r²SCAN+rVV10": [0.35, 0.66, 6.2, 7.5, 8.4], "optB88-vdW": [0.16, 0.35, 9.5, 10.2, 10.7], "RPBE": [0.07, 0.07, 12.4, 12.6, 12.8], "bonds_at_the_saddle": "Mo–C 2.79 Å", "log10_prefactor": 13.3}, {"step": "CO* + O* → CO2*", "times": "6", "rev-vdW-DF2": [1.21, 1.62, -5.1, -2.0, 0.1], "r²SCAN+rVV10": [1.28, 1.73, -6.2, -3.0, -0.7], "optB88-vdW": [1.2, 1.6, -4.9, -1.9, 0.2], "RPBE": [1.24, 1.69, -5.8, -2.6, -0.4], "bonds_at_the_saddle": "C–O 1.65 Å", "log10_prefactor": 12.2}, {"step": "CO2* → CO2(g)", "times": "6", "rev-vdW-DF2": [2.07, 2.07, -5.6, -1.8, 0.9], "r²SCAN+rVV10": [2.34, 2.34, -8.4, -4.1, -1.1], "optB88-vdW": [2.05, 2.05, -5.3, -1.5, 1.1], "RPBE": [1.08, 1.08, 5.0, 7.0, 8.3], "log10_prefactor": 16.5}, {"step": "Mo* → Mo(s)", "reaction_energy_eV": {"rev-vdW-DF2": -0.52, "r²SCAN+rVV10": -0.58, "optB88-vdW": -0.5, "RPBE": -0.5}}]}, {"dose": "O2", "sum": "3 O2(g) → 6 O*", "steps": [{"step": "O2(g) → O2*", "times": "3", "rev-vdW-DF2": [-3.82, 0.0, 5.2, 5.1, 5.1], "r²SCAN+rVV10": [-3.92, 0.0, 5.2, 5.1, 5.1], "optB88-vdW": [-3.86, 0.0, 5.2, 5.1, 5.1], "RPBE": [-3.13, 0.0, 5.2, 5.1, 5.1]}, {"step": "O2* → 2 O*, with no saddle by assumption", "times": "3", "note": "Many starts of O2* fell apart as they relaxed on the learned potential PET-MAD, so the simulation lets it split and rejoin with no saddle, beside any path that has one. DFT didn't test that.", "reaction_energy_eV": {"rev-vdW-DF2": -4.68, "r²SCAN+rVV10": -4.94, "optB88-vdW": -4.68, "RPBE": -4.44}}]}]}, "competing_reactions": {"fastest_steps_of_each_reactant_and_ligand": {"Mo(CO)6*": [{"step": "Mo(CO)6* → Mo(CO)5* + CO*", "values": "as above"}, {"step": "Mo(CO)6* + O* → Mo(CO)5* + CO2*", "rev-vdW-DF2": [0.1, -11.7, -7.5, -4.5], "r²SCAN+rVV10": [0.04, -11.7, -7.5, -4.5], "optB88-vdW": [0.21, 2.17, -10.9, -6.8, -3.9], "RPBE": [0.33, 2.27, -11.9, -7.6, -4.6], "bonds_at_the_saddle": "Mo–C 3.39 Å, C–O 1.69 Å", "log10_prefactor": 12.3}, {"step": "Mo(CO)6* → Mo(CO)6(g)", "rev-vdW-DF2": [5.35, 5.35, -37.9, -27.8, -20.7], "r²SCAN+rVV10": [5.97, 5.97, -44.5, -33.2, -25.3], "optB88-vdW": [4.94, 4.94, -33.5, -24.2, -17.7], "RPBE": [2.4, 2.4, -6.5, -1.9, 1.3], "log10_prefactor": 19.3}], "O2*": [{"step": "O2* → 2 O*", "note": "Its lowest proposed path had no saddle. Any further barrier is the height of a pose on that path over the lowest one.", "rev-vdW-DF2": [-4.68, 0.0, 13.0, 13.1, 13.1], "r²SCAN+rVV10": [-4.94, 0.0, 13.0, 13.1, 13.1], "optB88-vdW": [-4.68, 0.0, 13.0, 13.1, 13.1], "RPBE": [-4.44, 0.0, 13.0, 13.1, 13.1], "log10_prefactor": 13.1}, {"step": "O2* → O2(g)", "rev-vdW-DF2": [3.82, 3.82, -23.7, -16.7, -11.8], "r²SCAN+rVV10": [3.92, 3.92, -24.7, -17.6, -12.6], "optB88-vdW": [3.86, 3.86, -24.1, -17.1, -12.1], "RPBE": [3.13, 3.13, -16.4, -10.7, -6.7], "log10_prefactor": 16.9}], "CO*": [{"step": "CO* → C* + O*", "rev-vdW-DF2": [-1.35, 0.55, 7.0, 7.9, 8.6], "r²SCAN+rVV10": [-1.5, 0.56, 6.8, 7.8, 8.5], "optB88-vdW": [-1.36, 0.54, 7.1, 8.0, 8.7], "RPBE": [-1.21, 0.62, 6.2, 7.3, 8.1], "bonds_at_the_saddle": "C–O 1.81 Å", "log10_prefactor": 12.8}, {"step": "CO* → CO(g)", "rev-vdW-DF2": [2.23, 2.23, -7.3, -3.2, -0.4], "r²SCAN+rVV10": [2.42, 2.42, -9.3, -4.9, -1.8], "optB88-vdW": [2.12, 2.12, -6.1, -2.3, 0.4], "RPBE": [1.59, 1.59, -0.5, 2.4, 4.4], "log10_prefactor": 16.4}]}, "the_precursor_alone": {"about": "One dose and purge of the precursor on the clean face at 400 °C, in rev-vdW-DF2's simulation.", "gases_given_off_less_taken_up_per_nm2": {"CO(g)": 16000, "Mo(CO)6(g)": -2700, "CO2(g)": 0.024}, "left_on_each_nm2": {"O*": 5.4, "C*": 4.0, "C2*": 0.72}, "one_of_its_routes": "Mo(CO)6(g) → Mo(s) + 6 CO(g)", "steps": [{"step": "Mo(CO)6(g) → Mo(CO)6*", "values": "as above"}, {"step": "Mo(CO)6* → Mo(CO)5* + CO*", "values": "as above"}, {"step": "Mo(CO)5* → Mo(CO)4* + CO*", "values": "as above"}, {"step": "Mo(CO)4* → Mo(CO)3* + CO*", "values": "as above"}, {"step": "Mo(CO)3* → Mo(CO)2* + CO*", "values": "as above"}, {"step": "Mo(CO)2* → Mo(CO)* + CO*", "values": "as above"}, {"step": "Mo(CO)* → Mo* + CO*", "values": "as above"}, {"step": "CO* → CO(g)", "times": "6", "values": "as above"}, {"step": "Mo* → Mo(s)", "values": "as above"}]}, "by_thermodynamics": {"about": "Each reactant's most favourable overall reaction by itself or with the film, whatever its rate, among the calculated solids and this network's gases, by rev-vdW-DF2's free energy at 300 °C.", "Mo(CO)6": {"reaction": "14 Mo(s) + Mo(CO)6(g) → 6 Mo2C(s) + 3 MoO2(s)", "electronic energy, and free energy at 200, 300 and 400 °C with each gas at 1 bar, in eV": {"rev-vdW-DF2": [-12.88, -11.18, -10.78, -10.4], "r²SCAN+rVV10": [-13.41, -11.72, -11.31, -10.93], "optB88-vdW": [-13.02, -11.33, -10.93, -10.54], "RPBE": [-7.84, -6.15, -5.75, -5.36]}, "agreement": "The functionals agree on the sign at 300 °C, where they differ by up to 5.56 eV, or 57% of its mean size."}, "O2": {"reaction": "Mo(s) + O2(g) → MoO2(s)", "electronic energy, and free energy at 200, 300 and 400 °C with each gas at 1 bar, in eV": {"rev-vdW-DF2": [-6.27, -5.32, -5.13, -4.94], "r²SCAN+rVV10": [-6.48, -5.53, -5.34, -5.15], "optB88-vdW": [-6.56, -5.61, -5.42, -5.23], "RPBE": [-5.19, -4.23, -4.04, -3.86]}, "agreement": "The functionals agree on the sign at 300 °C, where they differ by up to 1.38 eV, or 28% of its mean size."}}, "decomposition_in_the_gas": {"method": "Single points in Gaussian bases in our DFT code, on PBE0-D3(BJ) structures, for the single steps that a search with the learned potential OrbMol-v2 found likeliest. Saddles have transition-state theory's rates, and bonds that break without one a ceiling, from rejoining at every collision. The rates are for 10 Pa of the vapour in 100 Pa of N2, and are forward ones alone, so less is lost where the products rejoin. Surfaces, chains and routes of several steps aren't counted, and can be far faster. Against 5 measured rates of silanes' and aluminium alkyls' eliminations at high pressure, the rates were off by a mean factor of 18.1 in ωB97M-V, 19.8 in PBE0-D3(BJ) and 86.0 in r²SCAN-D4. As free-energy barriers, in ωB97M-V, 8 differences between them of over 0.2 eV (0.68 on average) were 29% off, and 100% had the right sign. So ωB97M-V missed our pass mark (tenfold, with differences under 50% off and 85% right in sign). No transition metal's rate was checked, nor the slowing at low pressure. These rates aren't in the simulation.", "Mo(CO)6": {"fastest_at_400_°C": "Mo(CO)6 → Mo(CO)5 + CO", "log10 of a ceiling on the calculated channels' forward rate per second at 200, 300 and 400 °C": {"ωB97M-V": [1.6, 4.4, 5.6], "PBE0-D3(BJ)": [0.0, 3.2, 5.1], "r²SCAN-D4": [0.0, 3.2, 5.1], "ωB97M(2)": [0.3, 3.5, 5.2], "CCSD(T)": [1.2, 4.1, 5.5]}}, "O2": {"fastest_at_400_°C": "O2 → 2 O", "log10 of a ceiling on the calculated channels' forward rate per second at 200, 300 and 400 °C": {"ωB97M-V": [-48.3, -38.7, -32.0], "PBE0-D3(BJ)": [-49.1, -39.4, -32.5], "r²SCAN-D4": [-51.4, -41.2, -34.1], "ωB97M(2)": [-47.9, -38.4, -31.7], "CCSD(T)": [-45.8, -36.6, -30.2]}}}}, "simulated_growth": {"about": "Simulated every 25 °C. Growth is the metal's atoms a nm² in the last cycle, and counts from 0.15. It's unlimited, as in chemical vapour deposition, if it's over 30 or if a dose of the precursor by itself still deposits over a quarter as much after 200 to 1,900 s of it, on the shared steps, which lack any traps or routes that this cycle's add. That deposit may then still be changing, by tenfold or more. What one reactant deposits otherwise is named at about that share, and etching is a net loss of the metal. Such rates assume an endless supply of gas. Self-limited growth needn't be saturated, since the cycle may clear the residues that stop a reactant by itself. A window is where growth is self-limited, the metal's share of the deposit is within 9 at.% of the film's, the precursor doesn't go on depositing with its residues, and no foreign solid is named. One is named only if it's favoured at the end of every dose (in unlimited growth, of the precursor's), among the elements and the incomplete set of compounds, nearly all binary, that were calculated. The face also has to hold over one atom a nm² of each of its foreign elements, even if only in whole ligands, so a solid may be favoured within a window too. Of several, the one that gains most for each of its atoms is named, though another may be more stable. Wherever growth passed those tests as self-limited, up to five cycles were also run with the precursor's dose 100 times as long, and likewise with that of any co-reactant with Al or Zn. The precursor's part of a deposit is its metal, and that co-reactant's is all the rest. Unless that part was then under 4.5 atoms a nm², or under 7.5 times the usual growth, whole runs followed with the dose 10 and 100 times as long, and one that swings gives its mean. A rise from one length to the next is steep if each usual dose's length adds over 0.15 atoms a nm², and over a quarter of the usual growth. Growth doesn't count as self-limited where that part passes 45 atoms a nm² (80 for the precursor on a metal, with a co-reactant of Si or B, or with one of Al or Zn where the precursor alone deposits under 0.15) with or after a steep rise, even if it then levels off. Where the hundredfold dose gave under 45, but over 13.5 and over 22.5 times the usual growth, a dose 1,000 times as long was run too, which counts only if its own rise is steep. All those runs start from the clean face, which a longer dose can poison sooner, so a rise can be missed. The amounts are given up to 400 °C, and not for the further runs. All four functionals put every checked deposition from a halide, a carbonyl or RuO4 too far uphill, by about half of its enthalpy's mean size, so a lack of growth, or etching, may be false even where they agree.", "doubt": "With O2 or O3 alone, all 12 checked published processes of Co, Cu, Ni and W gave oxides, which can't grow in these cycles, so the growth of metallic Mo is probably false. In the model all sites are alike, and each fragment and top has the best place that was found, so on this face every site can act as the step's edge, and the terraces have no paths of their own. The precursor's carbon has no sink in the model's main runs, so any that stays shuts the face, and limits the growth by assumption. A lack of deposition by the precursor alone, or a window's upper end, is therefore no sign that it's stable. In the other limit, if its carbon can also become graphite with no barrier, which may be too easy, the precursor alone first goes on depositing at 100 °C in rev-vdW-DF2. Only bare C atoms and chains become graphite, so any other fragments can jam the face, and delay that by over 100 K. MoO3 leaves as fast as its vapour pressure in the model allows at 300 to 375 °C in RPBE. That rate is an upper bound, and the pressure can be several powers of ten off, so any etching, onset or end of growth there is unsure. Near or below the simulated amounts of C* and O*, DFT's layers rebuild the face or react, so their saturation is unsure, and a real face may go on reacting.", "rev-vdW-DF2": {"outcomes": {"50 to 100 °C": "self-limited growth, with solid MoO2 favoured", "125 to 150 °C": "growth, with solid MoO2 favoured; the deposit rises steeply with a longer dose of Mo(CO)6, to several layers", "175 to 200 °C": "unlimited growth, with solid MoO2 favoured", "225 °C": "unlimited growth, with solid MoC favoured", "250 to 650 °C": "unlimited growth, with solid C favoured"}, "°C": [100, 150, 200, 250, 300, 350, 400], "Mo in a cycle": [2.7, 16, 420, 6300, 52000, 18000, 16000], "Mo from the precursor alone, with no sink for its carbon": [0.24, 1.0, 1.3, 24, 130, 520, 1500], "the same if its residues can form solids": [0.24, 2.9, 0.42, 0.23, 0.17, 0.13, 0.099], "Mo from the precursor alone, if its residues can form solids, and its carbon graphite, with no barrier": [0.24, 2.9, 0.42, 0.23, 0.17, 0.13, 0.099], "atoms a nm² in a cycle with longer doses of Mo(CO)6": {"100 °C": {"times as long": [1, 10, 100], "Mo": [2.7, 4.4, 21]}, "125 °C": {"times as long": [1, 10, 100], "Mo": [4.4, 21, 180]}, "150 °C": {"times as long": [1, 10, 100], "Mo": [16, 140, 1400]}}, "C left in broken ligands by its first dose": [1.9, 5.9, 6.0, 6.3, 6.0, 5.8, 5.4]}, "r²SCAN+rVV10": {"outcomes": {"50 to 125 °C": "self-limited growth, with solid MoO2 favoured", "150 °C": "self-limited growth, with solid MoO2 favoured; the precursor by itself deposits more if its residues can form Mo2C", "175 to 200 °C": "growth, with solid MoO2 favoured; the deposit rises steeply with a longer dose of Mo(CO)6, to several layers; the precursor by itself deposits more if its residues can form Mo2C", "225 °C": "unlimited growth, with solid MoO2 favoured; the precursor by itself deposits more if its residues can form Mo2C", "250 °C": "unlimited growth, with solid MoO2 favoured", "275 °C": "unlimited growth, with solid MoC favoured", "300 to 650 °C": "unlimited growth, with solid C favoured"}, "°C": [100, 150, 200, 250, 300, 350, 400], "Mo in a cycle": [2.5, 3.0, 23, 420, 5000, 37000, 36000], "Mo from the precursor alone, with no sink for its carbon": [0.009, 0.44, 0.4, 2.2, 38, 220, 730], "the same if its residues can form solids": [0.0077, 1.3, 14, 12, 3.7, 1.3, 0.57], "Mo from the precursor alone, if its residues can form solids, and its carbon graphite, with no barrier": [0.0077, 1.3, 14, 12, 3.7, 1.3, 0.57], "atoms a nm² in a cycle with longer doses of Mo(CO)6": {"150 °C": {"times as long": [1, 10, 100], "Mo": [3.0, 7.4, 52]}, "175 °C": {"times as long": [1, 10, 100], "Mo": [6.0, 38, 350]}, "200 °C": {"times as long": [1, 10, 100], "Mo": [23, 210, 2100]}}, "C left in broken ligands by its first dose": [1.4, 2.5, 5.7, 5.8, 6.4, 6.3, 6.1]}, "optB88-vdW": {"outcomes": {"50 to 75 °C": "self-limited growth, with solid MoO2 favoured", "100 °C": "self-limited growth, with solid MoO2 favoured; the precursor by itself deposits more if its residues can form MoO2", "125 °C": "growth, with solid MoO2 favoured; the deposit rises steeply with a longer dose of Mo(CO)6, to several layers; the precursor by itself deposits more if its residues can form Mo2C", "150 to 175 °C": "unlimited growth, with solid MoO2 favoured; the precursor by itself deposits more if its residues can form Mo2C", "200 °C": "unlimited growth, with solid MoC favoured; the precursor by itself deposits more if its residues can form Mo2C", "225 to 650 °C": "unlimited growth, with solid C favoured"}, "°C": [100, 150, 200, 250, 300, 350, 400], "Mo in a cycle": [3.1, 42, 1100, 16000, 50000, 3300, 7300], "Mo from the precursor alone, with no sink for its carbon": [0.2, 0.27, 0.37, 10, 74, 300, 1300], "the same if its residues can form solids": [1.7, 35, 630, 320, 73, 20, 7.2], "Mo from the precursor alone, if its residues can form solids, and its carbon graphite, with no barrier": [1.7, 35, 630, 320, 73, 20, 7.2], "atoms a nm² in a cycle with longer doses of Mo(CO)6": {"100 °C": {"times as long": [1, 10, 100], "Mo": [3.1, 8.3, 60]}, "125 °C": {"times as long": [1, 10, 100], "Mo": [8.0, 57, 550]}}, "C left in broken ligands by its first dose": [2.2, 5.7, 6.4, 6.1, 5.9, 5.9, 5.3]}, "RPBE": {"outcomes": {"50 °C": "self-limited growth, with solid Mo4O11 favoured; the precursor by itself deposits more if its residues can form Mo2C", "75 °C": "unlimited growth, with solid C favoured; the precursor by itself deposits more if its residues can form Mo2C", "100 °C": "unlimited growth; the precursor by itself deposits more if its residues can form Mo2C", "125 °C": "unlimited growth", "150 to 200 °C": "unlimited growth, with solid Mo4O11 favoured", "225 to 650 °C": "unlimited growth, with solid Mo2C favoured"}, "°C": [100, 150, 200, 250, 300, 350, 400], "Mo in a cycle": [350, 12000, 150000, 60000, 14000, 6200, 25000], "Mo from the precursor alone, with no sink for its carbon": [12, 1.1, 1.1, 13, 98, 250, 370], "the same if its residues can form solids": [140, 7.6, 4.2, 2.7, 2.0, 1.6, 1.7], "Mo from the precursor alone, if its residues can form solids, and its carbon graphite, with no barrier": [140, 7.6, 4.2, 2.7, 2.0, 1.6, 1.7], "C left in broken ligands by its first dose": [3.9, 3.8, 5.0, 4.9, 4.8, 4.5, 3.7]}, "rev-vdW-DF2, if every adsorbate crowds every other": {"50 to 75 °C": "no growth of Mo, with solid MoO2 favoured", "100 °C": "no growth of Mo, with solid C favoured", "125 to 150 °C": "no growth of Mo, with solid C favoured; the precursor by itself deposits more if its residues can form Mo2C", "175 to 275 °C": "no growth of Mo, with solid C favoured", "300 to 650 °C": "no growth of Mo, with solid MoO2 favoured"}}, "one_simulated_cycle": {"about": "Cycle 4 of rev-vdW-DF2's simulation at 100 °C, on each nm². Only the largest amounts are given.", "doses": [{"dose": "Mo(CO)6", "gases_given_off_less_taken_up": {"CO2(g)": 9.2, "CO(g)": 5.6, "Mo(CO)6(g)": -2.7}, "left_after_its_purge": {"O*": 11, "CO2*": 1.9, "MoO3*": 1.4, "Mo(CO)4*": 1.1, "Mo(CO)2*": 0.68, "Mo(CO)3*": 0.21}}, {"dose": "O2", "gases_given_off_less_taken_up": {"O2(g)": -5.4, "CO2(g)": 1.6}, "left_after_its_purge": {"O*": 15, "CO2*": 6.7, "MoO3*": 1.4}}]}, "simulated_window_up_to_400_°C": {"rev-vdW-DF2": "none", "r²SCAN+rVV10": "none", "optB88-vdW": "none", "RPBE": "none", "agreement": "No functional has one.", "rev-vdW-DF2, if every adsorbate crowds every other": "none", "self-limited growth, without the window's other conditions": {"rev-vdW-DF2": "50 to 100 °C", "r²SCAN+rVV10": "50 to 150 °C", "optB88-vdW": "50 to 100 °C", "RPBE": "50 °C"}}}